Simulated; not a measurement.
{"formula": "Y2Co2Zn15", "space_group": "R-3m", "property": "orbital make-up of the electronic states", "method": {"name": "r²SCAN, with Löwdin's projections of the states", "program": "our DFT code", "known_error": "In our tests on 61 crystals, our DFT code and VASP agreed within 0.05 eV on a centre and 1 point on a share nine times in ten, but another choice of orbitals often changes a share by 10 to 60% of itself, and typically moves a centre by 0.1 eV, or by 0.3 for an early metal's d and 0.7 for a metal's p."}, "notes": ["Our DFT code projects the states on free atoms' orbitals, made orthogonal by Löwdin's method, and our own script averages over energy, so counts and shares are approximate.", "A shell's centre is the mean energy of the middle 80% of its filled states, over all its element's atoms, and its marks are the means around their 10% and 90% points. Its count includes its share of the bonds, so a formally empty shell has one too.", "In our tests against measurement (in arXiv:1505.05245 and arXiv:2007.11150), r²SCAN put the d states of Zn and Cd 1.6 to 3.2 eV too high.", "Energies are from the Fermi level, and states are counted down to −12 eV, or −17 for Y 4d and Zn 3d. A shell may have gaps between its marks, so its centre is a mean and needn't be a level. Weight in a distant band can pull a mark far out, and the centre too.", "Densities of states are of both spins, and are converged to about 5%, except beside narrow peaks and in dips. Those at the Fermi level are averaged over about 0.1 eV, so beside a steep edge they take in its tail.", "The d shell of Y is wide enough to take in part of the neighbours' states, so its weight in the filled states and at the Fermi level can be too high.", "The remaining notes are on the crystal's structure and ground state.", "r²SCAN puts the magnetic metals Cr, Fe and Co too low in energy beside many of their compounds, so one that has been made can seem unstable, most of all where that element is among its competing phases.", "r²SCAN can give a metal moments that are too large, or that the real one lacks, and can choose the wrong order."], "caution": "Some of these results are doubtful; see the notes after them.", "structure": {"cell": {"a": 8.795, "c": 12.821}, "sites": [["Y", "6c", 0, 0, 0.3326], ["Co", "6c", 0, 0, 0.0942], ["Zn", "9d", 0.5, 0, 0.5], ["Zn", "18f", 0.2846, 0, 0], ["Zn", "18h", 0.1659, 0.8341, 0.4845]], "relaxed_in": "r²SCAN", "starting_structure": "a calculated one from the Alexandria database"}, "values": {"filled_shells": {"Y 4d": {"electrons_per_atom": 2.9, "centre_eV": -2.07, "lower_mark_eV": -6.7, "upper_mark_eV": -0.3}, "Co 3d": {"electrons_per_atom": 8.0, "centre_eV": -2.01, "lower_mark_eV": -3.5, "upper_mark_eV": -0.5}, "Zn 3d": {"electrons_per_atom": 10.0, "centre_eV": -7.7, "lower_mark_eV": -8.4, "upper_mark_eV": -7.1}}, "states_at_the_fermi_level_per_eV_per_atom": 0.32, "mean_states_per_eV_per_atom_in_ranges_from_the_fermi_level": {"−1.5 to 0 eV": 0.51, "−0.3 to 0 eV": 0.41, "0 to 0.3 eV": 0.36, "0 to 1.5 eV": 0.31}, "shares_at_the_fermi_level_percent": {"Y 4d": 25, "Co 3d": 24, "Zn 3d": 2, "the rest": 49}, "states_at_the_fermi_level_per_eV_per_atom_of_its_element": {"Y 4d": 0.77, "Co 3d": 0.73, "Zn 3d": 0.008}}, "ground_state": {"method": "r²SCAN", "program": "our DFT code", "energy_above_hull_meV_per_atom": 43, "magnetic_order": "antiferromagnetic"}, "notes_on_the_results": {"notes": ["Within 1.5 eV of the Fermi level the density of states, per eV and atom and averaged over about 0.1 eV, is highest (0.60) at −0.85 eV. Within 1.5 eV of the Fermi level it is lowest (0.21) at the upper end of that range.", "The rest of the states lies in shells that aren't named, such as most elements' outer s, or in no orbital, as between the atoms. At the Fermi level it is so large that the named shells are a poor description. Most metals' empty p shells aren't projected on, so their neighbours' counts and shares take in part of that weight.", "The remaining notes are on the crystal's structure and ground state.", "In its magnetic order, a distortion shifts atoms by up to 0.01 Å, which is averaged out in the structure that is given."]}, "run_times": {"this_property": ["Our DFT code, r²SCAN single point with density of states (38 atoms, 108 k-points, 500-point k-mesh for the density of states, spin-polarised): 7.0 min on 16 vCPUs (Intel Xeon)."]}}